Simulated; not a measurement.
{"formula": "K3LuAs2", "space_group": "Ibam", "property": "spin–orbit splittings at the band edges", "method": {"name": "r²SCAN with spin–orbit coupling", "program": "dft", "known_error": "In our tests on 11 semiconductors with no atom heavier than tellurium, r²SCAN's split-off energies were typically 5% under the measured ones (in Carrier and Wei, arXiv:cond-mat/0403409), while its gaps are usually too narrow, and its spin splittings have had only one test against measurement (Sakano et al., arXiv:1205.3005)."}, "notes": ["The bands, and so the gap, were made self-consistent with spin–orbit coupling, with no atom moved.", "The crystal has an inversion, which with time reversal keeps every level twofold, so no band's spins are split.", "The remaining notes are on the crystal's structure and ground state.", "The gap in r²SCAN+rVV10 is typically 20 to 30% too narrow, by our tests."], "values": {"r²SCAN_gap_without_the_coupling_eV": 1.32, "r²SCAN_gap_with_the_coupling_eV": 1.31, "valence_top_at": "Γ", "conduction_bottom_at": "Γ", "valence_spin_splitting_meV": 0, "valence_spin_splitting_coefficient_α_eV_Å": 0, "conduction_spin_splitting_meV": 0, "conduction_spin_splitting_coefficient_α_eV_Å": 0}, "structure": {"cell": {"a": 7.851, "b": 15.133, "c": 7.012}, "sites": [["K", "4a", 0, 0, 0.25], ["K", "8j", 0.2106, 0.3102, 0], ["Lu", "4b", 0.5, 0, 0.25], ["As", "8j", 0.1936, 0.5989, 0]], "relaxed_in": "r²SCAN+rVV10", "starting_structure": "a guess, made by putting other elements into another crystal's structure, and relaxing or resizing it with learned potentials"}, "ground_state": {"method": "r²SCAN+rVV10", "program": "dft", "energy_above_hull_meV_per_atom": 13, "magnetic_order": "none"}, "notes_on_the_results": {"notes": ["Without the coupling, neither edge is a threefold level that lies clear of the other bands, so no split-off energy is given."]}, "run_times": {"this_property": ["r²SCAN single point, 2 runs (12 atoms): 10 s (32 k-points) and 16 s (96 k-points) on 4 vCPUs (AMD EPYC).", "r²SCAN single point with band energies, 2 runs (12 atoms, 32 k-points): 12 s (bands at 4 k-points) and 16 s (bands at 30 k-points) on 4 vCPUs (AMD EPYC).", "r²SCAN+SOC single point with band energies (12 atoms, 32 k-points, with a search for the band edges over many further k-points): 22 s on 16 vCPUs (AMD EPYC).", "Together these used 9.5 vCPU-minutes."]}}